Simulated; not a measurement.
{"material": "amorphous SiO₂/largely crystalline HfO₂ with an oxide layer of 50% Hg and 50% La", "family": "dipole layers between amorphous silica and largely crystalline hafnia", "design": {"dopant": "La", "codopant": "Hg", "share": 50}, "added_cations_1e14_per_cm2": {"Hg": 3.63, "La": 3.63}, "method": "Learned potentials made this structure. NEP89 quenched the two films, and PET-MAD relaxed them, and then, with every mass set to 25 u, melted the middle of the stack at 5000 K, held it at 3200 K for 4.5 ps, cooled it to 1400 K in 9 ps and then to 100 K, and relaxed it. r²SCAN at 500 eV (PAW, Γ point, dipole correction) then relaxed it for up to 12 steps, towards 0.12 eV/Å. Atoms tagged 0 stayed where the potentials put them, and those tagged 2 moved as one body. The undoped stacks' and crystalline oxides' values were calculated beforehand in the DFT code, with the same PAW files. A threshold shift is the vacuum step of a blank, which is the same stack with a layer of HfO₂, less this stack's.", "check_against_measurements": "This method missed its check: for six elements, differences between mean shifts were 0.32 V off, where 0.25 was allowed and predicting no change gives 0.44. That supports a large change's direction, and not its size. The other quantities are unchecked. No measured shift was compared for Hg.", "limits": "There is no silicon channel, gate metal or fixed charge, and the layer was put at the interface by hand. The potentials have no explicit long-range electrostatics. PET-MAD's energies favour large dipoles more than r²SCAN's do, so it probably exaggerates differences between layers. The slab's free faces can set its gap. The melt's height is fixed by an assumed volume for each oxide, which the added thickness mostly repeats.", "note": "This is one small glass. Its step scatters from glass to glass by 0.6 to 1.2 V, depending on the layer, so only the mean of many is a prediction. A state's shares are as the DFT code divides it among the atoms, and another division would give other shares.", "zero_of_the_shifts": "The blank only adds HfO₂ to HfO₂, which should shift nothing, yet its vacuum step lies 0.26 ± 0.05 V from that of the stack with no layer, for an unknown cause. So the zero of these shifts is unsure by about that much, and those from the blank were mostly more negative than the measured ones.", "r2SCAN": {"vacuum_step_hafnia_less_silica_eV": -0.615, "slab_gap_eV": 1.752, "highest_filled_state_shares": {"O": 0.95, "Si": 0.0, "Hf": 0.04, "Hg": 0.0, "La": 0.0}, "lowest_empty_state_shares": {"O": 0.47, "Si": 0.01, "Hf": 0.04, "Hg": 0.47, "La": 0.01}, "threshold_shift_V": -0.724, "largest_force_left_eV_per_angstrom": 0.393, "dopants": {"Hg": {"effective_coordination_number": 2.52, "oxygen_bond_angstrom": 2.096, "share_of_its_oxygens_on_Si": 0.44, "share_of_its_oxygens_on_Hf": 0.67}, "La": {"effective_coordination_number": 5.1, "oxygen_bond_angstrom": 2.413, "share_of_its_oxygens_on_Si": 0.35, "share_of_its_oxygens_on_Hf": 0.78}}, "Si_O_Si_bridges": 42, "oxygens_on_one_Si": 12, "O_O_bonds": 0}, "structure_from_the_learned_potentials": {"cell_angstrom": [10.5, 10.5, 30.0], "elements": "O Si O O O O Si O O O Si O O O Si O O Si O Si O Si O O O Si O Si Si O Si Si O O O O Si O O O O O Si O O O O O Si Si Si Si O O O O O O O O Si O O Si Si Si O O Si O Si O Hf O O O Hf Hf Hf O O O Hf Hf O O O Hf Hf O O Hf O O O O Hf O O Hf Hf Hf O O O O O O Hf O Hf O O O O O Hf O Hf Hf O Hf O Hf O O O O O O Hf O Hf O O O O O Hf Hf O O O O Hg Hg Hg O O O O La Hg O La O La O O O La O", "tags": "101011110110010110111010100010111101110000100001001010100100000101101100222222211122122112121111122112221122211121212121212121212211221212111211111111111111111111", "positions_angstrom": [[5.958, 3.04, 13.919], [9.276, 6.598, 9.118], [1.912, 9.079, 11.411], [2.996, 5.014, 5.401], [6.777, 1.669, 11.625], [8.854, 5.742, 13.092], [0.583, 2.885, 14.388], [0.456, 7.347, 13.026], [1.563, 6.036, 7.132], [8.534, 6.286, 10.536], [0.847, 8.938, 12.69], [9.256, 2.443, 7.686], [2.486, 1.594, 9.126], [8.76, 0.09, 14.959], [8.118, 1.306, 7.575], [9.888, 9.708, 12.687], [3.569, 5.438, 12.4], [5.619, 5.34, 8.672], [4.382, 10.146, 11.997], [3.499, 9.249, 10.87], [1.554, 4.21, 14.438], [3.418, 9.474, 7.655], [4.845, 8.287, 13.86], [8.483, 7.932, 8.6], [6.933, 9.782, 13.218], [4.455, 5.193, 6.104], [5.246, 6.572, 5.742], [1.819, 4.564, 6.469], [8.517, 9.631, 13.712], [4.248, 5.209, 7.762], [5.253, 9.777, 13.427], [1.816, 2.902, 9.869], [9.223, 1.506, 10.864], [9.663, 4.092, 11.132], [0.328, 7.123, 9.065], [7.158, 4.27, 11.85], [9.675, 6.82, 13.973], [2.858, 4.094, 10.152], [0.644, 3.569, 8.973], [4.739, 2.2, 7.818], [10.146, 8.079, 6.691], [4.772, 8.794, 7.08], [8.524, 5.093, 11.664], [6.522, 4.073, 8.153], [7.016, 1.912, 6.541], [3.622, 9.763, 9.258], [6.17, 6.789, 8.2], [7.821, 9.819, 10.622], [5.922, 2.996, 7.062], [5.887, 7.631, 6.827], [7.736, 0.924, 10.543], [8.675, 8.676, 7.174], [1.788, 9.252, 13.976], [8.685, 10.321, 7.223], [1.152, 2.367, 11.24], [0.257, 4.085, 6.366], [2.465, 3.141, 6.99], [1.589, 1.624, 14.31], [2.119, 8.528, 7.508], [7.323, 1.287, 8.989], [10.026, 3.853, 7.819], [3.101, 0.407, 6.922], [5.366, 3.873, 5.802], [4.047, 4.589, 11.15], [0.922, 7.451, 7.571], [6.198, 3.023, 12.33], [4.728, 3.205, 11.665], [9.201, 5.213, 8.219], [10.101, 2.611, 11.625], [5.2, 5.303, 10.204], [3.167, 1.871, 7.67], [7.318, 8.254, 6.337], [9.744, 2.394, 23.069], [8.389, 9.398, 24.53], [3.138, 5.894, 24.54], [8.388, 5.893, 24.531], [9.756, 5.893, 23.062], [7.087, 4.141, 24.168], [9.756, 9.395, 23.061], [2.372, 6.529, 18.775], [7.93, 9.374, 19.346], [4.412, 9.214, 20.921], [1.842, 7.643, 24.169], [7.093, 7.644, 24.161], [1.962, 8.961, 19.558], [8.33, 0.658, 22.579], [5.939, 2.396, 24.597], [1.764, 10.496, 15.567], [9.025, 7.785, 20.211], [3.08, 4.136, 22.588], [4.628, 7.602, 18.803], [1.834, 0.646, 24.176], [4.305, 5.871, 21.0], [7.051, 7.294, 19.965], [4.42, 4.229, 18.81], [2.952, 1.318, 16.472], [1.449, 8.133, 17.776], [0.686, 2.394, 24.599], [5.609, 4.142, 22.784], [4.635, 0.122, 16.716], [3.162, 4.192, 20.479], [4.504, 5.894, 23.067], [0.36, 4.141, 22.786], [5.948, 5.899, 24.589], [10.348, 3.081, 15.828], [1.696, 2.864, 19.961], [3.093, 7.646, 22.585], [5.608, 0.648, 22.785], [4.492, 2.395, 23.076], [2.55, 4.163, 16.963], [5.45, 2.249, 19.09], [1.574, 5.346, 20.758], [5.95, 9.392, 24.591], [10.03, 7.789, 18.448], [5.619, 7.646, 22.773], [6.546, 0.775, 20.028], [7.087, 0.647, 24.168], [3.03, 9.218, 16.596], [4.504, 9.396, 23.069], [5.858, 9.182, 19.341], [3.13, 2.397, 24.557], [3.287, 7.529, 20.346], [8.331, 4.135, 22.58], [3.726, 5.667, 17.488], [0.697, 5.898, 24.593], [4.335, 0.33, 18.798], [3.138, 9.397, 24.541], [6.186, 9.482, 17.345], [0.36, 0.648, 22.786], [3.079, 0.658, 22.59], [0.725, 4.86, 16.457], [9.523, 5.888, 20.874], [1.835, 4.141, 24.176], [8.38, 2.396, 24.548], [10.068, 6.158, 15.367], [0.371, 7.645, 22.776], [4.801, 0.308, 14.618], [8.344, 7.646, 22.575], [8.534, 0.735, 20.281], [0.059, 4.184, 20.174], [9.728, 9.568, 20.972], [0.696, 9.391, 24.592], [4.626, 5.422, 15.697], [4.25, 2.416, 20.843], [6.226, 8.604, 10.57], [8.411, 2.897, 17.27], [6.825, 4.329, 15.765], [9.007, 1.118, 18.366], [9.652, 2.402, 20.908], [5.458, 1.996, 17.074], [7.095, 3.332, 19.464], [3.763, 3.008, 15.074], [6.892, 5.287, 19.887], [0.475, 9.732, 16.826], [2.491, 0.642, 20.255], [8.676, 8.078, 14.279], [3.184, 6.873, 14.088], [4.326, 7.848, 10.82], [10.309, 4.528, 18.239], [9.961, 2.676, 13.229], [8.637, 9.639, 17.046], [2.026, 6.649, 16.353]]}, "structure_after_r2SCAN": {"cell_angstrom": [10.5, 10.5, 30.0], "elements": "O Si O O O O Si O O O Si O O O Si O O Si O Si O Si O O O Si O Si Si O Si Si O O O O Si O O O O O Si O O O O O Si Si Si Si O O O O O O O O Si O O Si Si Si O O Si O Si O Hf O O O Hf Hf Hf O O O Hf Hf O O O Hf Hf O O Hf O O O O Hf O O Hf Hf Hf O O O O O O Hf O Hf O O O O O Hf O Hf Hf O Hf O Hf O O O O O O Hf O Hf O O O O O Hf Hf O O O O Hg Hg Hg O O O O La Hg O La O La O O O La O", "tags": "101011110110010110111010100010111101110000100001001010100100000101101100222222211122122112121111122112221122211121212121212121212211221212111211111111111111111111", "positions_angstrom": [[5.964, 2.89, 13.751], [9.276, 6.598, 9.118], [2.11, 8.981, 11.317], [2.996, 5.014, 5.401], [7.014, 1.574, 11.607], [8.952, 5.683, 13.077], [0.448, 2.557, 14.294], [0.616, 7.211, 12.864], [1.563, 6.036, 7.132], [8.57, 6.25, 10.543], [1.101, 8.771, 12.592], [9.256, 2.443, 7.686], [2.486, 1.594, 9.126], [9.056, 0.039, 14.887], [8.118, 1.306, 7.575], [10.212, 9.646, 12.618], [3.78, 5.05, 12.549], [5.619, 5.34, 8.672], [4.647, 10.049, 11.865], [3.675, 9.169, 10.794], [1.426, 3.88, 14.174], [3.418, 9.474, 7.655], [5.429, 8.122, 13.546], [8.483, 7.932, 8.6], [7.358, 9.73, 12.987], [4.455, 5.193, 6.104], [5.246, 6.572, 5.742], [1.819, 4.564, 6.469], [8.863, 9.588, 13.624], [4.248, 5.209, 7.762], [5.695, 9.658, 13.166], [1.826, 2.905, 9.859], [9.387, 1.384, 10.65], [9.67, 3.988, 11.143], [0.328, 7.123, 9.065], [7.188, 4.246, 11.811], [9.893, 6.723, 13.881], [2.887, 4.078, 10.17], [0.644, 3.569, 8.973], [4.739, 2.2, 7.818], [10.146, 8.079, 6.691], [4.772, 8.794, 7.08], [8.574, 5.042, 11.656], [6.522, 4.073, 8.153], [7.016, 1.912, 6.541], [3.622, 9.763, 9.258], [6.17, 6.789, 8.2], [7.957, 9.724, 10.443], [5.922, 2.996, 7.062], [5.887, 7.631, 6.827], [7.872, 0.819, 10.451], [8.675, 8.676, 7.174], [2.137, 8.997, 13.836], [8.685, 10.321, 7.223], [1.212, 2.378, 11.265], [0.257, 4.085, 6.366], [2.465, 3.141, 6.99], [1.5, 1.329, 14.297], [2.119, 8.528, 7.508], [7.323, 1.287, 8.989], [10.026, 3.853, 7.819], [3.101, 0.407, 6.922], [5.366, 3.873, 5.802], [4.154, 4.429, 11.118], [0.922, 7.451, 7.571], [6.326, 2.911, 12.191], [4.87, 2.995, 11.447], [9.201, 5.213, 8.219], [10.122, 2.489, 11.545], [5.231, 5.268, 10.213], [3.167, 1.871, 7.67], [7.318, 8.254, 6.337], [10.42, 2.029, 22.782], [9.065, 9.032, 24.243], [3.815, 5.528, 24.253], [9.065, 5.528, 24.244], [10.433, 5.527, 22.776], [7.764, 3.776, 23.882], [10.433, 9.03, 22.774], [2.907, 6.222, 18.474], [8.46, 8.997, 19.134], [5.037, 8.828, 20.584], [2.518, 7.278, 23.883], [7.77, 7.279, 23.874], [2.585, 8.639, 19.307], [9.007, 0.292, 22.292], [6.615, 2.03, 24.311], [2.251, 10.255, 15.402], [9.571, 7.417, 20.003], [3.757, 3.771, 22.302], [5.2, 7.152, 18.475], [2.51, 0.28, 23.89], [4.964, 5.517, 20.68], [7.586, 6.941, 19.723], [4.906, 3.859, 18.448], [3.53, 1.164, 16.04], [1.937, 7.844, 17.577], [1.363, 2.029, 24.312], [6.286, 3.776, 22.498], [5.176, -0.093, 16.39], [3.796, 3.85, 20.234], [5.181, 5.529, 22.78], [1.037, 3.776, 22.499], [6.625, 5.534, 24.302], [10.305, 2.998, 15.715], [2.336, 2.548, 19.674], [3.769, 7.281, 22.298], [6.285, 0.282, 22.498], [5.169, 2.03, 22.789], [3.011, 3.986, 16.352], [6.05, 1.809, 18.933], [2.245, 5.046, 20.498], [6.626, 9.027, 24.304], [10.585, 7.433, 18.227], [6.296, 7.28, 22.486], [7.201, 0.501, 19.81], [7.764, 0.281, 23.881], [3.638, 8.999, 16.27], [5.18, 9.03, 22.782], [6.417, 8.698, 19.027], [3.806, 2.031, 24.271], [3.85, 7.145, 20.096], [9.008, 3.77, 22.294], [4.238, 5.358, 17.258], [1.374, 5.532, 24.306], [4.857, 0.18, 18.459], [3.814, 9.032, 24.254], [6.671, 9.201, 17.078], [1.037, 0.283, 22.499], [3.756, 0.292, 22.303], [1.119, 4.734, 16.149], [10.152, 5.534, 20.577], [2.512, 3.776, 23.889], [9.057, 2.03, 24.262], [10.365, 6.071, 15.26], [1.048, 7.279, 22.489], [5.263, 0.149, 14.357], [9.02, 7.281, 22.289], [9.198, 0.324, 20.051], [0.71, 3.861, 19.926], [10.388, 9.175, 20.676], [1.373, 9.026, 24.305], [5.318, 5.403, 15.549], [4.902, 2.085, 20.597], [6.379, 8.475, 10.426], [9.006, 2.6, 17.273], [6.432, 3.548, 15.886], [9.688, 0.648, 18.166], [10.303, 2.042, 20.604], [6.364, 1.667, 16.844], [7.7, 3.06, 18.903], [3.632, 2.82, 14.339], [7.443, 4.973, 19.485], [1.033, 9.482, 16.682], [3.015, 0.316, 20.059], [9.008, 8.049, 14.261], [3.742, 6.858, 14.004], [4.459, 7.749, 10.71], [10.94, 4.257, 17.997], [9.849, 2.352, 13.132], [9.154, 9.278, 16.833], [2.424, 6.463, 16.053]]}, "run_times": ["melt and quench of 2 cells with the learned potential PET-MAD, 64 runs (162 atoms): 2,483 to 5,645 s each on 4 vCPUs (AMD EPYC, Intel Xeon).", "r²SCAN relaxation, 117 runs (162 atoms): 129 to 1,489 s each on 16 vCPUs (AMD EPYC, Intel Xeon).", "HSE06 single point, 3 runs (162 atoms): 426 to 849 s each on 16 vCPUs (AMD EPYC, Intel Xeon)."]}